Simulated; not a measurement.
{"formula": "C30H30N6O4", "space_group": "P-1", "property": "Bader charges", "method": {"name": "r²SCAN+rVV10, with Bader's analysis of the density", "program": "our DFT code", "known_error": "In our tests on over 100 crystals, our DFT code's and VASP's mean charges of an element differed by 0.01 e in the median, and by about 0.3 e at most, in perchlorates, where our DFT code's match a calculation with all the electrons."}, "notes": ["Sites are numbered by element in the order of the structure's list, and are given only where an element's atoms differ by 0.05 e or more.", "A Bader charge is not an oxidation state: in a salt it's usually smaller, and in an alloy it also counts how the atoms share the space.", "Our own script averages the atoms' charges, and gives any maximum of the density on a bond between two like atoms of a non-metal or metalloid to those atoms."], "caution": "The crystal's structure or ground state is in some doubt; see the notes after the results.", "values": {"mean_charges_e": {"C": 0.29, "H": 0.12, "O": -1.15, "N": -1.27}, "charges_of_unlike_sites_e": {"C1": -0.01, "C2": 0.49, "C3": 0.5, "C4": 0.38, "C5": -0.05, "C6": -0.04, "C7": -0.04, "C8": 0.49, "C9": 0.95, "C10": 0.52, "C11": 0.0, "C12": 0.0, "C13": 0.22, "C14": 0.04, "C15": 0.94, "H1": 0.04, "H2": 0.49, "H3": 0.05, "H4": 0.05, "H5": 0.07, "H6": 0.05, "H7": 0.6, "H8": 0.04, "H9": 0.07, "H10": 0.04, "H11": 0.02, "H12": 0.07, "H13": 0.07, "H14": 0.05, "H15": 0.03}, "mean_basin_volumes_Å3": {"C": 9.2, "H": 5.8, "O": 13.7, "N": 18.1}}, "structure": {"cell": {"a": 6.784, "b": 7.809, "c": 12.183, "alpha": 89.71, "beta": 83.68, "gamma": 74.69}, "sites": [["C", "2i", 0.0174, 0.0101, 0.4418], ["C", "2i", 0.032, 0.6349, 0.8865], ["C", "2i", 0.0446, 0.8142, 0.6021], ["C", "2i", 0.0773, 0.6198, 0.7622], ["C", "2i", 0.1116, 0.8603, 0.3723], ["C", "2i", 0.1357, 0.6694, 0.5298], ["C", "2i", 0.1673, 0.6937, 0.4166], ["C", "2i", 0.2379, 0.6863, 0.0211], ["C", "2i", 0.3135, 0.0491, 0.8031], ["C", "2i", 0.3537, 0.8121, 0.0566], ["C", "2i", 0.4011, 0.1378, 0.5761], ["C", "2i", 0.4371, 0.1767, 0.468], ["C", "2i", 0.4249, 0.9184, 0.724], ["C", "2i", 0.4623, 0.9593, 0.6123], ["C", "2i", 0.4942, 0.2538, 0.2384], ["H", "2i", -0.0054, 0.5288, 0.7326], ["H", "2i", 0.0631, 0.1053, 0.2366], ["H", "2i", 0.0921, 0.5025, 0.9181], ["H", "2i", 0.134, 0.3219, 0.0885], ["H", "2i", 0.1394, 0.8725, 0.2837], ["H", "2i", 0.1312, 0.6644, 0.0904], ["H", "2i", 0.1329, 0.0343, 0.0519], ["H", "2i", 0.1788, 0.5371, 0.5621], ["H", "2i", 0.2391, 0.5805, 0.3616], ["H", "2i", 0.2423, 0.5602, 0.74], ["H", "2i", 0.3473, 0.5588, -0.0046], ["H", "2i", 0.3247, 0.2425, 0.6365], ["H", "2i", 0.3907, 0.3128, 0.4417], ["H", "2i", 0.447, 0.7476, 0.1201], ["H", "2i", 0.458, 0.8397, 0.9875], ["O", "2i", 0.1283, 0.7573, 0.9306], ["O", "2i", 0.2235, 0.9743, 0.1048], ["N", "2i", 0.0164, 0.7912, 0.7123], ["N", "2i", 0.2223, 0.16, 0.8663], ["N", "2i", 0.4228, 0.3973, 0.2107]], "relaxed_in": "r²SCAN+rVV10", "starting_structure": "a measured one from the Crystallography Open Database"}, "ground_state": {"method": "r²SCAN+rVV10", "program": "our DFT code", "energy_above_hull_meV_per_atom": 257, "magnetic_order": "none"}, "notes_on_the_results": {"notes": ["The remaining notes are on the crystal's structure and ground state.", "Its volume ends 5% smaller than in the measured structure from which it began. The calculation leaves out thermal and zero-point expansion.", "In r²SCAN+rVV10, a gap as narrow as this crystal's is often half the real one, or less."]}, "run_times": {"this_property": ["Our DFT code, r²SCAN+rVV10 single point with Bader charges (70 atoms, 80 k-points): 98 s on 16 vCPUs (Intel Xeon)."]}}